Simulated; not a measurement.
{"formula": "Te7O6F30", "space_group": "P-1", "property": "electric field gradients and quadrupole couplings", "method": {"name": "r²SCAN+rVV10", "program": "dft", "known_error": "In our tests on 74 crystals, 83 quadrupole couplings of various elements lay typically 10% from the measured ones, and within 25% four times in five, though small ones can be far off."}, "notes": ["The gradients are for atoms at rest. Vzz is the tensor's principal value of largest size. A coupling is the size of eQVzz/h, for the isotope's tabulated quadrupole moment Q (Stone, IAEA, INDC(NDS)-0833, 2021). A site's number counts its element's sites in the structure's order.", "Spin–orbit coupling is left out, which can move the gradients at and beside Te. In our tests it moved some heavy elements' by next to nothing, and Bi's in Bi₂Se₃ by over half.", "The remaining notes are on the crystal's structure and ground state.", "In a crystal of molecules, the gap in r²SCAN+rVV10 was typically 35 to 45% narrower than by G₀W₀ in our tests."], "caution": "Some of these results are doubtful; see the notes after them.", "values": {"sites": {"Te1": {"Vzz_1e21_V_per_m2": -2.93, "asymmetry": 0.04}, "Te2": {"Vzz_1e21_V_per_m2": -2.14, "asymmetry": 0.59}, "Te3": {"Vzz_1e21_V_per_m2": -2.13, "asymmetry": 0.72}, "Te4": {"Vzz_1e21_V_per_m2": -2.05, "asymmetry": 0.8}, "O1": {"Vzz_1e21_V_per_m2": 16.3, "asymmetry": 0.55, "Vzz_axis": "at 22° to its shortest bond (to Te)", "isotope": "17O", "quadrupole_coupling_size_MHz": 10.1, "highest_NQR_line_MHz": 2.87}, "O2": {"Vzz_1e21_V_per_m2": 16.2, "asymmetry": 0.56, "Vzz_axis": "at 23° to its shortest bond (to Te)", "isotope": "17O", "quadrupole_coupling_size_MHz": 10.1, "highest_NQR_line_MHz": 2.86}, "O3": {"Vzz_1e21_V_per_m2": 16.3, "asymmetry": 0.56, "Vzz_axis": "at 23° to its shortest bond (to Te)", "isotope": "17O", "quadrupole_coupling_size_MHz": 10.1, "highest_NQR_line_MHz": 2.87}, "F1": {"Vzz_1e21_V_per_m2": 20.1, "asymmetry": 0.01}, "F2": {"Vzz_1e21_V_per_m2": 19.9, "asymmetry": 0.01}, "F3": {"Vzz_1e21_V_per_m2": 20.5, "asymmetry": 0.01}, "F4": {"Vzz_1e21_V_per_m2": 20.1, "asymmetry": 0.01}, "F5": {"Vzz_1e21_V_per_m2": 20.5, "asymmetry": 0.02}, "F6": {"Vzz_1e21_V_per_m2": 20.5, "asymmetry": 0.0}, "F7": {"Vzz_1e21_V_per_m2": 19.9, "asymmetry": 0.01}, "F8": {"Vzz_1e21_V_per_m2": 20.1, "asymmetry": 0.01}, "F9": {"Vzz_1e21_V_per_m2": 20.4, "asymmetry": 0.01}, "F10": {"Vzz_1e21_V_per_m2": 20.4, "asymmetry": 0.01}, "F11": {"Vzz_1e21_V_per_m2": 20.3, "asymmetry": 0.0}, "F12": {"Vzz_1e21_V_per_m2": 19.9, "asymmetry": 0.01}, "F13": {"Vzz_1e21_V_per_m2": 20.5, "asymmetry": 0.01}, "F14": {"Vzz_1e21_V_per_m2": 20.3, "asymmetry": 0.01}, "F15": {"Vzz_1e21_V_per_m2": 20.5, "asymmetry": 0.02}}}, "structure": {"cell": {"a": 8.507, "b": 8.746, "c": 8.763, "alpha": 114.68, "beta": 99.55, "gamma": 99.38}, "sites": [["Te", "1a", 0, 0, 0], ["Te", "2i", 0.2416, 0.7521, 0.756], ["Te", "2i", 0.2447, 0.079, 0.4072], ["Te", "2i", 0.2501, 0.407, 0.0846], ["O", "2i", 0.0534, 0.2284, 0.0149], ["O", "2i", 0.1241, 0.9263, 0.8305], ["O", "2i", 0.1964, 0.0595, 0.1786], ["F", "2i", 0.0531, 0.5762, 0.6836], ["F", "2i", 0.0543, 0.9118, 0.3542], ["F", "2i", 0.1294, 0.5688, 0.1479], ["F", "2i", 0.1367, 0.2515, 0.4844], ["F", "2i", 0.1981, 0.7444, 0.5402], ["F", "2i", 0.2079, 0.39, 0.8648], ["F", "2i", 0.2882, 0.7564, 0.9707], ["F", "2i", 0.2962, 0.4321, 0.3078], ["F", "2i", 0.2974, 0.1004, 0.6283], ["F", "2i", 0.3567, 0.5866, 0.68], ["F", "2i", 0.3567, 0.9094, 0.3383], ["F", "2i", 0.3744, 0.248, 0.0213], ["F", "2i", 0.4322, 0.9232, 0.823], ["F", "2i", 0.4367, 0.5826, 0.1505], ["F", "2i", 0.4365, 0.2444, 0.4628]], "relaxed_in": "r²SCAN+rVV10", "starting_structure": "a calculated one from the Materials Project"}, "ground_state": {"method": "r²SCAN+rVV10", "program": "dft", "energy_above_hull_meV_per_atom": 2, "magnetic_order": "none"}, "notes_on_the_results": {"notes": ["By Löwdin's projections, O1's p orbital along the axis of Vzz holds 1.42 electrons, and the two across it 1.82 each on average; O2's p orbital along the axis of Vzz holds 1.42 electrons, and the two across it 1.82 each on average; O3's p orbital along the axis of Vzz holds 1.42 electrons, and the two across it 1.82 each on average. These counts move charge from anions to cations, so they compare only between sites with like neighbours, and to about 0.03 electron. In our tests such counts followed large changes of a gradient, but not always those of about 10%.", "Where the asymmetry is near 1, Vzz's sign and axis say little."]}, "run_times": {"this_property": ["r²SCAN+rVV10 single point with electric field gradients (43 atoms, 96 k-points): 62 s on 16 vCPUs (Intel Xeon).", "r²SCAN+rVV10 single point (43 atoms, 96 k-points): 1.7 min on 16 vCPUs (Intel Xeon).", "Together these used 44 vCPU-minutes."]}}